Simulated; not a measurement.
{"formula": "K3Sc2VSe6", "space_group": "C2/m", "property": "relaxed structure and formation energy", "method": {"name": "r²SCAN+rVV10", "program": "dft"}, "notes": ["A learned potential took the relaxation's first steps, and DFT finished it. No distortion of lower symmetry was looked for, except any that an order of spins or orbitals brings, so the crystal may be unstable against one.", "The hull is built from a list of measured and predicted phases of these elements, in the same method. Most of those were relaxed by a learned potential and then loosely by DFT, which in a few left the potential's cell as it was.", "In our tests the cohesive energies of 22 transition metals missed by 0.4 eV per atom on average, and a compound carries its elements' errors in proportion.", "A label such as K1 counts that element's sites, in the structure's order.", "Our list of phases has no other structure of this formula, so none was compared.", "Its gap is called direct or indirect in the zone of the magnetic cell, which is twice as large as the crystal's primitive cell and folds its bands.", "Without a U, the gap in r²SCAN+rVV10 of a compound with moments on an open d shell can be several times too narrow.", "r²SCAN+rVV10 can choose the wrong magnetic order, or give one to a crystal that really has none."], "caution": "Some of these results are doubtful; see the notes after them.", "structure": {"cell": {"a": 6.796, "b": 11.747, "c": 7.834, "beta": 106.77}, "sites": [["K", "2a", 0, 0, 0], ["K", "4g", 0, 0.3303, 0], ["Sc", "4h", 0, 0.1659, 0.5], ["V", "2d", 0, 0.5, 0.5], ["Se", "4i", 0.242, 0, 0.6954], ["Se", "8j", 0.2262, 0.3384, 0.6938]], "relaxed_in": "r²SCAN+rVV10", "before_relaxation": {"source": "a calculated one from the Alexandria database", "space_group": "C2/m", "cell": {"a": 6.841, "b": 11.85, "c": 7.941, "beta": 106.71}, "sites": [["K", "2a", 0, 0, 0], ["K", "4g", 0, 0.3307, 0], ["Sc", "4h", 0, 0.1663, 0.5], ["V", "2d", 0, 0.5, 0.5], ["Se", "4i", 0.2422, 0, 0.6926], ["Se", "8j", 0.225, 0.3389, 0.6917]]}}, "values": {"formation_energy_eV_per_atom": -1.641, "energy_above_hull_meV_per_atom": 17, "cohesive_energy_eV_per_atom": 4.34, "band_gap_eV": 0.74, "gap_is_direct": false, "least_direct_gap_eV": 0.78, "density_g_per_cm3": 4.06, "volume_Å3_per_atom": 24.95, "magnetic_order": "antiferromagnetic", "kind_of_order_is_decided_in_this_method": true, "net_moment_μB_per_formula_unit": 0.0, "dimensions_of_bonding": 3, "is_polar": false, "nearest_neighbours_Å": {"V–Se": 2.63, "Sc–Se": 2.72, "K–Se": 3.2}, "neighbours": {"K1": "6 Se (4 at 3.20 and 2 at 3.27 Å)", "K2": "6 Se (2 at 3.20, 2 at 3.21 and 2 at 3.25 Å)", "Sc": "6 Se at 2.72 Å [ScSe₆ octahedron, angles 84 to 94°]", "V": "6 Se (4 at 2.63 and 2 at 2.64 Å) [VSe₆ octahedron]", "Se1": "1 V at 2.64 Å, 2 Sc at 2.72 Å and 3 K (2 at 3.21 and 1 at 3.27 Å)", "Se2": "1 V at 2.63 Å, 2 Sc at 2.72 Å and 3 K (2 at 3.20 and 1 at 3.25 Å)"}, "shortest_distances_of_other_pairs_Å": {"K–K": 3.88, "Sc–Sc": 3.9, "Sc–V": 3.92}, "lowest_mixture_of_other_formulas": [{"formula": "KScSe2", "space_group": "R-3m", "share_of_atoms": 0.667, "formation_energy_eV_per_atom": -1.891, "structure_is_by_analogy": true}, {"formula": "K3VSe4", "space_group": "Pnma", "share_of_atoms": 0.222, "formation_energy_eV_per_atom": -1.254, "structure_is_from": "Alexandria"}, {"formula": "VSe", "space_group": "P6_3/mmc", "share_of_atoms": 0.111, "formation_energy_eV_per_atom": -1.064, "structure_is_from": "the Materials Project"}], "energy_above_that_mixture_meV_per_atom": 17}, "notes_on_the_results": {"notes": ["Through its 6 Se, Sc shares edges with 3 Sc and 3 V. Through its 6 Se, V shares edges with 6 Sc. That count leaves out K.", "The formation energy is relative to bcc K, hcp Sc (ferromagnetic in r²SCAN+rVV10, unlike the real metal; the moments lower that metal by about 40 meV per Sc atom), bcc V and trigonal Se.", "In its magnetic order, a distortion strains the crystal by up to 0.2%, which is averaged out in the structure that is given."], "on_the_method": {"known_error": "On compounds with a large volume per atom in our tests, it missed measured formation enthalpies by 0.06 eV per atom and volumes by 1.7% on average. Its competing phases and elements may have used any of our builds. Put on one zero, their energies agreed within 0.13 meV per atom in nine of ten, but about one magnetic run in fifty ended in another state."}}, "run_times": {"relaxation_and_ground_state": ["The learned potential PET-OMat, first guess at the structure, which DFT may not use (12 atoms): 8 s on 4 vCPUs (Intel Xeon).", "r²SCAN+rVV10 single point, 2 runs (12 atoms): 20 s (80 k-points, light settings) and 39 s (32 k-points, spin-polarised) on 4 vCPUs (Intel Xeon).", "r²SCAN+rVV10 single point, 12 runs (spin-polarised): from 6 s (12 atoms, 80 k-points, light settings) to 2.9 min (24 atoms, 90 k-points) on 16 vCPUs, summing to 7.2 min.", "r²SCAN+rVV10 relaxation, 2 runs (spin-polarised, 5 steps): 10 s (12 atoms, 63 k-points) and 2.2 min (24 atoms, 36 k-points) on 16 vCPUs.", "r²SCAN+rVV10 single point with band energies, 2 runs (24 atoms, 90 k-points, spin-polarised): 78 s (bands at 146 k-points) and 3.8 min (bands at 46 k-points) on 16 vCPUs.", "Together these used 4.0 vCPU-hours."]}}